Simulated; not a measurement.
{"formula": "C18H12", "space_group": "P2_1/c", "property": "relaxed structure and formation energy", "method": {"name": "r²SCAN+rVV10", "program": "dft", "known_error": "On molecular and organic crystals with hydrogen in our tests, none with a Hubbard U, it put 14 formation energies 0.1 eV per atom below their measured enthalpies, and made volumes 5% too small, on average. Its competing phases and elements may have used any of our builds. Put on one zero, their energies agreed within 0.13 meV per atom in nine of ten, but about one magnetic run in fifty ended in another state."}, "notes": ["The hull is built from a list of measured and predicted phases of these elements, in the same method. Most of those were relaxed by a learned potential and then loosely by DFT, which in a few left the potential's cell as it was.", "The formation energy leaves out zero-point energy, which matters with so much hydrogen.", "The cohesive energy is relative to free atoms, and not to free molecules.", "An organic compound can lie far above the hull and still keep, since its bonds change only over high barriers.", "The groups are judged by their atoms' distances, and leave out bonds to metals.", "A label such as C1 counts that element's sites, in the structure's order.", "The formation energy is relative to graphite and H₂ molecules."], "caution": "Some of these results are doubtful; see the notes after them.", "values": {"formation_energy_eV_per_atom": 0.07, "energy_above_hull_meV_per_atom": 199, "cohesive_energy_eV_per_atom": 5.49, "band_gap_eV": 1.58, "gap_is_direct": false, "least_direct_gap_eV": 1.78, "density_g_per_cm3": 1.33, "volume_Å3_per_atom": 9.53, "magnetic_order": "none", "covalent_groups_of_non_metals_per_formula_unit": {"C18H12": 1}, "dimensions_of_bonding": 0, "is_polar": false, "nearest_neighbours_Å": {"C–H": 1.08, "C–C": 1.36}, "neighbours": {"C1, C3 and C6": "3 C at 1.37 to 1.48 Å", "C2, C4, C5, C7, C8 and C9": "1 H at 1.08 Å and 2 C at 1.36 to 1.45 Å (C–C–C 109 to 121°)", "H1, H2, H3, H4, H5 and H6": "1 C at 1.08 Å"}, "lowest_mixture_of_other_formulas": [{"formula": "CH4", "space_group": "I-43m", "share_of_atoms": 0.5, "formation_energy_eV_per_atom": -0.258, "structure_is_from": "the Materials Project"}, {"formula": "C", "share_of_atoms": 0.5}], "energy_above_that_mixture_meV_per_atom": 199}, "measured": ["Measured at 295 K: a = 11.786 Å, b = 6.312 Å, c = 8.289 Å and β = 93.19° (Capparelli et al., Acta Crystallographica C, 1996; COD 2004669). The relaxed volume is 7.1% smaller. In the measured cell, the relaxed fractional coordinates put every atom but H within 0.12 Å of its measured place, and every H within 0.21 Å. A measured place of H is often rough, above all where it was found with X-rays, which hardly see H and put it too near the atom that it is bonded to.", "Measured: volume 10.26 Å³/atom (295 K, diffraction)."], "structure": {"cell": {"a": 11.647, "b": 6.378, "c": 7.698, "beta": 91.25}, "sites": [["C", "4e", 0.0526, 0.0486, 0.5012], ["C", "4e", 0.0769, 0.2566, 0.4338], ["C", "4e", 0.1641, 0.5323, 0.07], ["C", "4e", 0.19, 0.1983, 0.9561], ["C", "4e", 0.1987, 0.7154, 0.1533], ["C", "4e", 0.247, 0.1262, 0.5404], ["C", "4e", 0.3141, 0.7399, 0.2045], ["C", "4e", 0.361, 0.1017, 0.5908], ["C", "4e", 0.3944, 0.584, 0.1737], ["H", "4e", 0.0148, 0.1399, 0.8737], ["H", "4e", 0.1401, 0.6586, 0.682], ["H", "4e", 0.2323, 0.055, 0.9185], ["H", "4e", 0.3398, 0.6174, 0.7713], ["H", "4e", 0.423, 0.2242, 0.565], ["H", "4e", 0.4833, 0.6066, 0.2139]], "relaxed_in": "r²SCAN+rVV10", "before_relaxation": {"source": "a measured one from the Crystallography Open Database", "space_group": "P2_1/c", "cell": {"a": 11.786, "b": 6.312, "c": 8.289, "beta": 93.19}, "sites": [["C", "4e", 0.0521, 0.0429, 0.4993], ["C", "4e", 0.0792, 0.248, 0.4238], ["C", "4e", 0.1632, 0.536, 0.0692], ["C", "4e", 0.1913, 0.2122, 0.9475], ["C", "4e", 0.196, 0.7163, 0.1538], ["C", "4e", 0.246, 0.1167, 0.5365], ["C", "4e", 0.31, 0.7415, 0.2044], ["C", "4e", 0.3588, 0.0889, 0.5873], ["C", "4e", 0.3897, 0.5926, 0.1714], ["H", "4e", 0.009, 0.164, 0.865], ["H", "4e", 0.137, 0.663, 0.677], ["H", "4e", 0.234, 0.081, 0.913], ["H", "4e", 0.33, 0.629, 0.766], ["H", "4e", 0.411, 0.2, 0.561], ["H", "4e", 0.471, 0.617, 0.205]]}}, "notes_on_the_results": {"notes": ["DFT reaches this structure both by itself and after a learned potential has taken the relaxation's first steps. No distortion of lower symmetry was looked for, except any that an order of spins or orbitals brings, so the crystal may be unstable against one.", "Its volume ends 7% smaller and its cell's c ends 7% shorter than in the measured structure from which it began. The calculation leaves out thermal and zero-point expansion.", "The strongest bonds, judged by their lengths, form separate C₁₈H₁₂ groups, and the shortest contact between those is H–H at 2.27 Å. Between atoms other than H it is C–C at 3.31 Å.", "Another structure of this formula, one from the Materials Project in space group C2/c, whose strongest bonds, judged by their lengths, form chains, lies 51 meV per atom below the crystal. That structure has a formation energy of 0.019 eV per atom and 8.8 Å³ per atom, and is listed with 20 atoms in its primitive cell. On its own mesh of k-points, that structure's gap is 2.3 eV in r²SCAN+rVV10.", "No moments survive from a start with parallel spins.", "The band gap is indirect, from Γ to a point near k = (0, 0.46, 0.06). The least direct gap lies at a point near k = (0, 0.08, 0). Here k is in the reciprocal axes of the conventional cell.", "In our tests on crystals of molecules, so narrow a gap in r²SCAN+rVV10 was typically 25 to 40% narrower than HSE06's, which may itself be too narrow."]}, "run_times": {"relaxation_and_ground_state": ["The learned potential PET-MAD, first guess at the structure, which DFT may not use (60 atoms): 24 s on 4 vCPUs (Intel Xeon).", "r²SCAN+rVV10 single point, 2 runs (60 atoms, 18 k-points, spin-polarised): 7 s each on 16 vCPUs (AMD EPYC).", "r²SCAN+rVV10 relaxation, 6 runs (60 atoms): from 9 s (12 k-points, 11 steps) to 58 s (18 k-points, 20 steps) on 16 vCPUs, summing to 2.3 min.", "r²SCAN+rVV10 single point with band energies, 3 runs (60 atoms, 18 k-points): from 7 s (bands at 9 k-points) to 11 s (bands at 33 k-points) on 16 vCPUs, summing to 27 s.", "Together these used 50 vCPU-minutes."]}}